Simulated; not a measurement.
{"step": "SiCl2I* → SiCl2* + I*", "face": "Ti₅Si₃(0001)", "about": "Part of a network of reactions for the thermal atomic layer deposition of Ti5Si3 on itself. The slab was cut from the crystal at rev-vdW-DF2's lattice (a = 7.444, c = 5.105 Å), and is 7.7 Å thick, with its lowest 53% of atoms held and Si and Ti outermost. In rev-vdW-DF2 it had the lowest surface energy of 13 endings of 3 low-index faces that aren't polar, each in its smallest cell, at chemical potentials midway between those of the film's equilibria with its two neighbouring solids. It's a magnet in rev-vdW-DF2, with up to 0.3 μB on an atom, and the learned potentials that proposed its structures take no spin. In rev-vdW-DF2's tests of this slab with Cl, CO and an adatom, a finer k-mesh than the energies' moved an energy of adsorption by up to 0.005 eV (0.2%), and more held layers by 0.08 eV (3.8%), where the percentages are of those energies' mean size. The moments lie in the slab's held underside, and the calculated crystal has none. They vary by a few μB a cell with the method and the k-mesh, at little cost in energy. r²SCAN+rVV10 would make the clean slab a stronger magnet, and 10 meV an atom lower than without spin, but that state isn't used.", "method": "Plane-wave PAW DFT in our DFT code. rev-vdW-DF2 made the structures and vibrations, from starts that learned potentials proposed, and r²SCAN+rVV10, optB88-vdW and RPBE are single points on those structures. optB88-vdW is close kin to rev-vdW-DF2, so their agreement shows little, and RPBE has no dispersion, so it binds large fragments too weakly. A star marks what is adsorbed. Each fragment is alone in its cell on a clean face, where a film that grows is crowded and rough. Energies are electronic, with no zero-point energy unless they say so. The slab is Ti54Si36, with its lowest 48 atoms held, in a cell of 1.44 nm² by 25 Å, with a dipole correction. Its k-mesh is 2×2 shifted for structures and 3×3 shifted for energies, which are extrapolated from a Gaussian smearing of 0.2 eV. Each energy had a search for lower electronic states. rev-vdW-DF2's also tested for a magnet, and the other methods have spin only where it found one. Wavenumbers are with the slab held still, so by the reduced mass the stretch of a bond to one of its atoms is too low, by up to about half where that atom is much the lighter. Reactants and products are each at their lowest found, and apart, from runs that aren't among those timed here. Atoms count as bonded within 1.22 times the sum of their covalent radii plus 0.1 Å, and hollows of different stacking aren't told apart.", "search": "The learned potential PET-MAD began 18 scans and 40 guesses with the bonds half made, and refined the lowest, which it also tried at 24 other places. Another learned potential climbed from 32 copies of the lowest tops. A second search began from a low pose of SiCl2I* that DFT had relaxed, and DFT also tried pulling that apart. DFT tried 3 of the lowest paths, and a lower one may exist. Moves between sites and conformers are taken to be faster than the step. One calculator jumped between all these structures, which is the likely cause of any warning on its trajectory's energy.", "known_errors": ["Against 15 barriers of small molecules on Ru, Rh, Ir and NiAl, derived from measurements (three are those of functionals that match molecular beams, one of them RPBE), the mean absolute error was 0.41 eV (46% of the mean size) in rev-vdW-DF2, 0.50 (55%) in r²SCAN+rVV10, 0.35 (39%) in optB88-vdW and 0.16 (18%) in RPBE. On average rev-vdW-DF2 put the 7 from the gas 0.56 eV (77%) too low, the 5 splittings on the surface 0.29 eV (31%) too low and the 3 recombinations 0.28 eV (22%) too high. In rev-vdW-DF2, 29 differences between them of over 0.2 eV (0.87 on average) were 58% off, and 86% had the right sign. So rev-vdW-DF2 missed our pass mark (0.2 eV and 25%, with differences under 50% off and 85% right in sign). RPBE met it. Trends between faces are barely tested. No measured case had a halogen, a precursor or a large ligand, or was on Mo or a silicide.", "A random 162 steps were searched again on PET-MAD alone, about three times as hard and from another seed. In rev-vdW-DF2 its top was over 0.1 eV lower (about 14% of a typical barrier) in 24, and that much higher in 11. Only 10 of the lower ones were converged saddles that lead to the products, and those were at most 0.5 eV lower.", "As a test of the program alone, VASP made r²SCAN+rVV10 single points on the same structures for 1099 steps of smaller fragments without spin. Its barriers differed from our DFT code's by a mean 0.004 eV (0.6% of their mean size), and by at most 0.03."], "outcome": "The top is a saddle that was converged on DFT's forces, with a negative curvature along its mode. DFT relaxations from its two sides gave the structures before and after it. Those could stop at 0.05 eV/Å, so either may be a shelf and no true minimum.", "top_above_the_reactants_eV": {"rev-vdW-DF2": 0.6, "r²SCAN+rVV10": 0.74, "optB88-vdW": 0.57, "RPBE": 0.65, "range": "0.17 eV, 27% of their mean size (0.17 eV without RPBE)"}, "reaction_energy_eV": {"rev-vdW-DF2": -1.49, "r²SCAN+rVV10": -1.51, "optB88-vdW": -1.48, "RPBE": -1.32, "range": "0.19 eV, 13% of their mean size (0.03 eV without RPBE)", "signs": "agree"}, "rates": {"about": "By transition-state theory, at kT/h over the highest in free energy of the top and the two sides, with no tunnelling, diffusion or count of equivalent paths. Where two fragments meet, a constant is per site, and is to be multiplied by both coverages. The adsorbate's atoms vibrate harmonically on a rigid slab, with imaginary modes and those under 50 cm⁻¹ raised to that, which understates the entropy of what is loosely bound.", "°C": [200, 300, 400], "forward": {"rev-vdW-DF2_zero_point_change_to_the_top_eV": -0.01, "rev-vdW-DF2_prefactor_over_the_top_at_300_°C_per_s": "2.3e+12", "log10_rate_constant_per_s": {"rev-vdW-DF2": [6.1, 7.2, 8.0], "r²SCAN+rVV10": [4.6, 6.0, 6.9], "optB88-vdW": [6.4, 7.4, 8.2], "RPBE": [5.6, 6.8, 7.6], "range": [1.8, 1.4, 1.3], "range_without_RPBE": [1.8, 1.4, 1.3]}}, "backward": {"rev-vdW-DF2_zero_point_change_to_the_top_eV": -0.01, "rev-vdW-DF2_prefactor_over_the_top_at_300_°C_per_s": "3.8e+12", "log10_rate_constant_per_s": {"rev-vdW-DF2": [-9.6, -5.8, -3.0], "r²SCAN+rVV10": [-11.3, -7.2, -4.2], "optB88-vdW": [-9.2, -5.4, -2.7], "RPBE": [-8.4, -4.7, -2.1], "range": [2.9, 2.5, 2.1], "range_without_RPBE": [2.1, 1.8, 1.5]}}}, "in_rev-vdW-DF2": {"apart": {"SiCl2I*": "Cl to 1 Ti (×2); Si to 3 Ti; I to 1 Ti", "SiCl2*": "Cl to 1 Ti (×2); Si to 3 Ti", "I*": "I to 3 Ti"}, "along_the_path": {"before": {"eV_against_the_top_on_the_structures_mesh": -0.61, "parting_Si2–I4_Å": 2.56, "bonded": "Cl to 1 Ti (×2); Si to 3 Ti; I to 1 Ti"}, "top": {"eV_against_the_top_on_the_structures_mesh": 0.0, "parting_Si2–I4_Å": 4.01, "bonded": "Cl to 1 Ti (×2); Si to 3 Ti; I to 1 Si and 1 Ti"}, "after": {"eV_against_the_top_on_the_structures_mesh": -2.09, "parting_Si2–I4_Å": 7.07, "bonded": "Cl to 1 Ti (×2); Si to 3 Ti; I to 3 Ti"}}, "at_the_top": {"bonds_to_the_slab_Å": {"Cl1–Ti(s)": [2.53], "Si2–Ti(s)": [2.42, 2.69, 2.69], "Cl3–Ti(s)": [2.54], "I4–Si(s)": [2.8], "I4–Ti(s)": [3.16]}, "own_bonds_Å": {"Cl1–Si2": 2.2, "Si2–Cl3": 2.21}, "bader_charge_e": -1.39, "bader_charges_e": {"Cl1": -0.71, "Si2": 0.46, "Cl3": -0.71, "I4": -0.42}, "work_function_eV": {"clean": 4.54, "with_it": 4.78}, "d_band_centre_of_the_bonded_atoms_when_clean_eV": 0.95, "moment_of_the_cell_μB": {"clean": 2.07, "with_it": 2.74}, "largest_move_of_a_slab_atom_Å": 0.35, "wavenumbers_cm-1": "19i 29 81 89 101 122 165 175 200 213 357 408", "structure_Å": "Cl1 0.00 0.00 2.45; Si2 -0.27 2.06 1.72; Cl3 1.65 2.88 2.45; I4 -3.12 4.82 2.30; Ti(s) 0.00 0.08 -0.08; Ti(s) -1.80 3.00 0.09; Ti(s) 1.56 2.84 -0.09; Si(s) -4.06 4.20 -0.25"}}, "doubts": ["Some of these results are doubtful; see the notes after them."], "notes_on_the_results": {"doubts": ["SiCl2I* has no spin in r²SCAN+rVV10, which would make the slab a stronger magnet. Its energy includes rev-vdW-DF2's change with spin less the clean slab's, of -0.01 eV.", "SiCl2I* had the program's warning on its electronic state: unconfirmed state.", "SiCl2* has no spin in r²SCAN+rVV10, which would make the slab a stronger magnet. Its energy includes rev-vdW-DF2's change with spin less the clean slab's, of -0.01 eV.", "SiCl2* had the program's warning on its electronic state: unconfirmed state.", "I* has no spin in r²SCAN+rVV10, which would make the slab a stronger magnet. Its energy includes rev-vdW-DF2's change with spin less the clean slab's, of -0.03 eV.", "I* had the program's warning on its electronic state: unconfirmed state.", "The top has no spin in r²SCAN+rVV10, which would make the slab a stronger magnet. Its energy includes rev-vdW-DF2's change with spin less the clean slab's, of -0.02 eV.", "The top had the program's warning on its electronic state: unconfirmed state."]}, "run_times": ["a search for a fragment's poses with the learned potential PET-MAD (94 atoms): 487 s on 16 vCPUs (Intel Xeon).", "a search for a step's saddles with the learned potential PET-MAD, 2 runs (94 atoms): 724 to 1,435 s each on 16 vCPUs (AMD EPYC, Intel Xeon).", "rev-vdW-DF2 search for a saddle and its ends in our DFT code, with the learned potential PET-MAD choosing the steps, 5 runs (94 atoms): 1,471 to 12,147 s each on 16 vCPUs (AMD EPYC, Intel Xeon).", "rev-vdW-DF2 relaxation of a slab in our DFT code (90 atoms): 360 s on 16 vCPUs (AMD EPYC).", "rev-vdW-DF2 single point on a slab in our DFT code, with a search for lower electronic states, 5 runs (90 to 94 atoms): 38 to 9,352 s each on 16 vCPUs (AMD EPYC, Intel Xeon).", "r²SCAN+rVV10 single point on a slab in our DFT code, with a search for lower electronic states, 2 runs (90 to 94 atoms): 174 to 334 s each on 16 vCPUs (AMD EPYC, Intel Xeon).", "optB88-vdW single point on a slab in our DFT code, with a search for lower electronic states, 2 runs (90 to 94 atoms): 889 to 1,944 s each on 16 vCPUs (AMD EPYC, Intel Xeon).", "RPBE single point on a slab in our DFT code, with a search for lower electronic states, 2 runs (90 to 94 atoms): 883 to 1,175 s each on 16 vCPUs (AMD EPYC).", "searches for saddles and their ends with a learned potential, and not DFT (94 atoms): 27 s on one shared H100.", "rev-vdW-DF2 force constants of an adsorbate by finite differences in our DFT code (94 atoms): 1,049 s on 16 vCPUs (Intel Xeon)."]}